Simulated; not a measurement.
{"formula": "Ti2MoRu", "space_group": "P4/mmm", "property": "Mössbauer parameters", "of": {"nucleus": "99Ru"}, "method": {"name": "r²SCAN", "program": "dft", "known_error": "In our tests its isomer shifts missed 11 measured ones by 0.06 mm/s on average, of a range of 1.9."}, "notes": ["The parameters are for atoms at rest. Velocities are for the γ ray of 89.4 keV. The coupling is eQVzz, for the excited level's tabulated quadrupole moment Q of +231 mb (Stone, IAEA, INDC(NDS)-0833, 2021).", "The isomer shift is against Ru metal, from the density at the nucleus by a straight line that is fitted to the measured shifts of 11 sites. Four of those are complex ions, which we calculated in salts of our own choice. We haven't compared this nucleus's calculated couplings with measured ones."], "values": {"sites": {"Ru": {"isomer_shift_mm_per_s": 0.06, "quadrupole_coupling_mm_per_s": 0.24, "Vzz_1e21_V_per_m2": 3.05, "asymmetry": 0, "Vzz_axis": "along c"}}}, "structure": {"cell": {"a": 4.406, "c": 3.088}, "sites": [["Ti", "2e", 0, 0.5, 0.5], ["Mo", "1a", 0, 0, 0], ["Ru", "1c", 0.5, 0.5, 0]], "relaxed_in": "r²SCAN", "starting_structure": "a calculated one from the Alexandria database"}, "ground_state": {"method": "r²SCAN", "program": "dft", "energy_above_hull_meV_per_atom": 76, "magnetic_order": "none"}, "notes_on_the_results": {"notes": ["By Löwdin's projections, Ru's d orbitals hold 7.41 electrons, and dxy + dx²−y² − (dxz + dyz)/2 − dz² is 0.00, with z along the axis of Vzz. These counts move charge from anions to cations, so they compare only between sites with like neighbours, and to about 0.03 electron. A positive imbalance makes Vzz more positive, but uneven p orbitals, which aren't counted, often outweigh it."]}, "run_times": {"this_property": ["r²SCAN single point with electric field gradients (4 atoms, 16,200 k-points): 16 s on 16 vCPUs (AMD EPYC).", "r²SCAN single point with electric field gradients (4 atoms, 6,422 k-points): 24 s on 4 vCPUs (AMD EPYC).", "r²SCAN single point (4 atoms, 3,388 k-points): 22 s on 4 vCPUs (Intel Xeon).", "Together these used 7.3 vCPU-minutes."]}}